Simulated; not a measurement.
{"formula": "Fe4Zn3", "space_group": "I4/mmm", "property": "magnetic ground state among collinear orders", "method": {"name": "r²SCAN", "program": "dft", "known_error": "On metals of V to Ni other than oxides and halides in our tests, it told rightly whether a magnet has a net moment or is an antiferromagnet in 82 of 96, made strong magnets' net moments 14% too large on average, and gave moments to 13 of 22 that have no magnetic order. Its competing phases and elements may have used any of our builds. Put on one zero, their energies agreed within 0.13 meV per atom in nine of ten, but about one magnetic run in fifty ended in another state."}, "notes": ["The moments are spins alone, and a site's is that within a sphere whose radius is about 0.4 of its atom's shortest bond.", "A label such as Fe1 counts that element's sites, in the structure's order.", "r²SCAN puts the magnetic metals Cr, Fe and Co too low in energy beside many of their compounds, so one that has been made can seem unstable, most of all where that element is among its competing phases.", "Plain r²SCAN's moments in the antiferromagnetic metals that we tested were about right where the measured ones are large, but 1 to 2 μB too high where those are about 2 μB or less. Plain r²SCAN also gives moments, small or large, to many metals that have no magnetic order."], "caution": "Some of these results are doubtful; see the notes after them.", "values": {"magnetic_order": "antiferromagnetic", "kind_of_order_is_decided_in_this_method": true, "net_moment_μB_per_formula_unit": 0.0, "site_moments_μB": {"Fe1": [2.71, -2.71], "Fe2": [2.77, -2.77], "Zn1": [0.09, -0.09], "Zn2": [0.04, -0.04]}, "list_of_orders": [{"order": "the ground state's order (spins opposed in none of the Fe1–Fe2 pairs at 2.43 Å, none of the Fe2–Fe2 pairs at 2.97 Å, all of the Fe1–Fe1 pairs at 4.99 Å and all of the Fe1–Fe2 pairs at 5.71 Å)", "energy_meV_per_magnetic_atom": -26}, {"order": "spins opposed in none of the Fe1–Fe2 pairs at 2.43 Å, all of the Fe2–Fe2 pairs at 2.97 Å, all of the Fe1–Fe1 pairs at 4.99 Å and all of the Fe1–Fe2 pairs at 5.71 Å", "energy_meV_per_magnetic_atom": -13.5}, {"order": "parallel spins", "energy_meV_per_magnetic_atom": 0}, {"order": "spins opposed in all of the Fe1–Fe2 pairs at 2.43 Å, all of the Fe2–Fe2 pairs at 2.97 Å, all of the Fe1–Fe1 pairs at 4.99 Å and none of the Fe1–Fe2 pairs at 5.71 Å", "energy_meV_per_magnetic_atom": 446}]}, "structure": {"cell": {"a": 2.979, "c": 19.939}, "sites": [["Fe", "4e", 0, 0, 0.1356], ["Fe", "4e", 0, 0, 0.4248], ["Zn", "2a", 0, 0, 0], ["Zn", "4e", 0, 0, 0.2893]], "relaxed_in": "r²SCAN", "starting_structure": "a calculated one from the Alexandria database"}, "ground_state": {"method": "r²SCAN", "program": "dft", "energy_above_hull_meV_per_atom": 58}, "notes_on_the_results": {"notes": ["By their coarse meshes of k-points, the list's energies can be several meV off.", "Spins are parallel out to 4.86 Å, and opposed in all of the Fe1–Fe1 pairs at 5.03 Å and in none of the Fe2–Fe2 pairs at 5.17 Å.", "This is the lowest state found from 19 collinear starts. The list's distances and energies, per Fe, are from rougher runs with fewer k-points, on the structure relaxed from parallel spins. With the two compared states relaxed and with the full k-points, this state lies 25 meV per Fe below parallel spins. The list leaves out further states, from +24 up."]}}